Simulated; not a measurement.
{"formula": "HgCd3Se4", "space_group": "P-43m", "property": "point defect", "of": {"defect": "N on Se's site"}, "method": {"name": "HSE06 supercell at one k-point, with the atoms held where r²SCAN+rVV10 left them after a search in PBEsol, and corrected for its size", "program": "VASP 6.6.1, with our DFT code for the band gap and the permittivities, and pydefect 0.10.1 for the correction"}, "notes": ["Charges from +3 to −1 were calculated, in a supercell of 48 atoms whose images lie 10.6 Å apart. There, at one mean-value k-point, away from Γ, VASP relaxed 17 defect structures with PBEsol, and then, with r²SCAN+rVV10, the best at each charge that the defect held. A relaxation stops, often at its first step in the second functional, once it is predicted to gain under 4 meV more in the first or 8 meV in the second, and that gain is counted. One that runs out of steps may have up to 50 meV left. The size correction (after Kumagai and Oba) uses a static permittivity of 13.1.", "Only the nearest neighbours are listed, so longer bonds may be left out.", "The remaining notes are on the crystal's structure and ground state.", "Without spin–orbit coupling, a narrow gap in r²SCAN+rVV10 of a compound of Sb, Te, Hg or Tl can be too wide as well as too narrow.", "With spin–orbit coupling a gap in r²SCAN+rVV10 is usually too narrow, so it needn't be nearer the real one than the gap without."], "caution": "Some of these results are doubtful; see the notes after them.", "structure": {"cell": {"a": 6.112}, "sites": [["Hg", "1a", 0, 0, 0], ["Cd", "3c", 0, 0.5, 0.5], ["Se", "4e", 0.2516, 0.2516, 0.2516]], "relaxed_in": "r²SCAN+rVV10", "starting_structure": "a calculated one from the Alexandria database"}, "values": {"host_band_gap_eV": 1.07, "stable_charges": null, "transition_levels": [{"charges": "+2/+1", "above_valence_band_eV": null, "below_conduction_band_eV": null}, {"charges": "+1/-1", "above_valence_band_eV": null, "below_conduction_band_eV": null}]}, "ground_state": {"method": "r²SCAN+rVV10", "program": "our DFT code", "energy_above_hull_meV_per_atom": 9, "magnetic_order": "none"}, "notes_on_the_results": {"notes": ["VASP then ran HSE06 on five of the defect's structures and on the perfect cell, with the atoms held. Those are the states that were stable in r²SCAN or might become so, and the hybrid hasn't tested any other charge. The valence-band top is the perfect cell's highest level, moved by r²SCAN's step from its k-point to the true top, and the gap of 1.1 eV is HSE06's by our DFT code. These values leave out spin–orbit coupling, which narrows the ground state's gap by 0.11 eV.", "As the Fermi level rises through the gap, the defect's charge seems to go from +2 to +1, then −1. (+2/+1) isn't settled, and came out 0.12 eV above the valence-band top and 0.95 eV below the conduction-band bottom. (+1/−1) isn't settled: at a charge of 0, the search for a trapped hole found only one that has at most a quarter of its orbital on any one atom, and whose depth this method can't give. Whatever that state's energy, the charges +1 and −1 cross 0.25 eV above the valence-band top and 0.82 eV below the conduction-band bottom, so the acceptor level is at least that deep. The charge of +1 may not be stable at all, since the state at a charge of 0 may lie lower.", "Counting from the valence-band top, the study from r²SCAN+rVV10's energies, in the same gap, has (+2/0) not settled; (0/−1) not settled. Not all of that study's levels are settled.", "At a charge of −1, it has 1 Hg at 2.18 Å and 3 Cd at 2.18 Å, where Se had 3 Cd at 2.64 Å and 1 Hg at 2.66 Å. At a charge of +1, it has 1 Se at 1.99 Å and 3 Cd at 2.23 Å, where Se had 3 Cd at 2.64 Å and 1 Hg at 2.66 Å (of which 1 Hg is now 4.56 Å away), and lies 1.3 Å off the site, and one Se atom has moved 1.1 Å towards the defect's site. At a charge of +2, with one unpaired electron and 86% of the atoms' spin on one N and one Se, it has 1 Se at 1.87 Å and 3 Cd at 2.29 to 2.38 Å, where Se had 3 Cd at 2.64 Å and 1 Hg at 2.66 Å (of which 1 Hg is now 4.64 Å away), and lies 1.4 Å off the site, and one Se atom has moved 1.3 Å towards the defect's site.", "At a charge of +3, HSE06 leaves a force of 1.0 eV/Å, net of any in the perfect cell, on an atom of a localised state that misses being stable by 0.21 eV, so that state might gain up to some tenths of an eV by relaxing.", "That near the valence-band top, and at so high a charge, (+2/+1) may not lie in the gap at all, given the error of the correction for the cell's size.", "These further numbers aren't settled. By HSE06's own states, at +3, +2, +1, 0 and −1, (0/−1) lies 0.05 eV inside the valence band."], "on_the_method": {"known_error": "Only two deep acceptors' levels were checked, which were 0.06 and 0.13 eV deeper than measured."}}, "run_times": {"this_property": ["Our DFT code, r²SCAN single point, 2 runs (8 atoms): 7 s (54 k-points) and 10 s (256 k-points) on 4 vCPUs (AMD EPYC).", "Our DFT code, r²SCAN single point with band energies, 2 runs (8 atoms, 5×5×5 k-mesh): 6 s (bands at 2 k-points) and 14 s (bands at 36 k-points) on 4 vCPUs (AMD EPYC).", "Our DFT code, HSE06 single point (8 atoms, 5×5×5 k-mesh): 26 s on 16 vCPUs (AMD EPYC).", "Our DFT code, r²SCAN single point with band energies (8 atoms, 5×5×5 k-mesh, bands at 4 k-points): 6 s on 4 vCPUs (Intel Xeon 6975P-C).", "Our DFT code, r²SCAN DFPT Γ-point phonons, permittivity and Born charges with their ground state (8 atoms, 256 k-points, further k-points of its own for the field's response): 2.3 min on 4 vCPUs (AMD EPYC 9R45).", "pydefect, finite-size charge corrections, 26 runs: 1 to 5 s each on 4 vCPUs, summing to 77 s.", "Its runs, timed or not, include those on the perfect crystal, and the semilocal search for the defect's structures."]}}